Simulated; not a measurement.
{"formula": "Ca3Ta3VN8", "space_group": "R-3m", "property": "relaxed structure and formation energy", "method": {"name": "r²SCAN", "program": "dft", "known_error": "On magnetic metals in our tests, it missed measured formation enthalpies by 0.08 eV per atom and volumes by 2% on average. Its competing phases and elements may have used any of our builds. Put on one zero, their energies agreed within 0.13 meV per atom in nine of ten, but about one magnetic run in fifty ended in another state."}, "notes": ["A learned potential took the relaxation's first steps, and DFT finished it. No distortion of lower symmetry was looked for, except any that an order of spins or orbitals brings, so the crystal may be unstable against one.", "The values with spin–orbit coupling rest on a further run, with no atom moved and the spins started along c. All the others leave it out.", "The hull is built from a list of measured and predicted phases of these elements, in the same method. Most of those were relaxed by a learned potential and then loosely by DFT, which in a few left the potential's cell as it was.", "In our tests the cohesive energies of 22 transition metals missed by 0.4 eV per atom on average, and a compound carries its elements' errors in proportion.", "The states at the Fermi level are averaged over about 0.1 eV.", "A label such as N1 counts that element's sites, in the structure's order.", "The formation energy is relative to fcc Ca, bcc Ta, bcc V and N₂ molecules.", "Our list of phases has no other structure of this formula, so none was compared.", "r²SCAN can give a metal moments that are too large, or that the real one lacks, and can choose the wrong order."], "caution": "Some of these results are doubtful; see the notes after them.", "values": {"formation_energy_eV_per_atom": -1.342, "energy_above_hull_meV_per_atom": 81, "cohesive_energy_eV_per_atom": 6.22, "band_gap_eV": 0.0, "states_at_fermi_level_per_eV_per_atom": 0.29, "unenhanced_sommerfeld_coefficient_mJ_per_K2_per_mol_of_atoms": 0.69, "density_g_per_cm3": 7.39, "volume_Å3_per_atom": 12.38, "magnetic_order": "ferromagnetic", "kind_of_order_is_decided_in_this_method": false, "net_moment_μB_per_formula_unit": 1.28, "formation_energy_with_spin_orbit_eV_per_atom": -1.339, "band_gap_with_spin_orbit_eV": 0.0, "states_at_fermi_level_with_spin_orbit_per_eV_per_atom": 0.29, "dimensions_of_bonding": 3, "is_polar": false, "nearest_neighbours_Å": {"V–N": 2.09, "Ta–N": 2.1, "Ca–N": 2.4}, "neighbours": {"Ca": "6 N (2 at 2.40 and 4 at 2.46 Å) [CaN₆ octahedron, angles 78 to 102°]", "Ta": "6 N (4 at 2.10 and 2 at 2.15 Å), 4 Ta at 3.10 Å and 2 V at 3.10 Å [TaN₆ octahedron, angles 84 to 96°]", "V": "6 N at 2.09 Å and 6 Ta at 3.10 Å [VN₆ octahedron, angles 85 to 95°]", "N1": "3 Ta at 2.15 Å and 3 Ca at 2.40 Å", "N2": "1 V at 2.09 Å, 2 Ta at 2.10 Å and 2 Ca at 2.46 Å"}, "shortest_distances_of_other_pairs_Å": {"Ca–Ca": 3.1, "Ca–Ta": 3.31, "Ca–V": 3.31}, "lowest_mixture_of_other_formulas": [{"formula": "CaTa2N4", "space_group": "Cmcm", "share_of_atoms": 0.467, "formation_energy_eV_per_atom": -1.394, "structure_is_from": "OQMD"}, {"formula": "Ca2TaN3", "space_group": "Cmc2_1", "share_of_atoms": 0.4, "formation_energy_eV_per_atom": -1.48, "structure_is_by_analogy": true}, {"formula": "VN", "space_group": "P-6m2", "share_of_atoms": 0.133, "formation_energy_eV_per_atom": -1.355, "structure_is_from": "the Materials Project"}], "energy_above_that_mixture_meV_per_atom": 81}, "structure": {"cell": {"a": 6.206, "c": 16.7}, "sites": [["Ca", "9d", 0.5, 0, 0.5], ["Ta", "9e", 0.5, 0, 0], ["V", "3a", 0, 0, 0], ["N", "6c", 0, 0, 0.2622], ["N", "18h", 0.166, 0.834, 0.0656]], "relaxed_in": "r²SCAN", "before_relaxation": {"source": "a calculated one from the Alexandria database", "space_group": "R-3m", "cell": {"a": 6.222, "c": 16.833}, "sites": [["Ca", "9d", 0.5, 0, 0.5], ["Ta", "9e", 0.5, 0, 0], ["V", "3a", 0, 0, 0], ["N", "6c", 0, 0, 0.2617], ["N", "18h", 0.1647, 0.8353, 0.0661]]}}, "notes_on_the_results": {"notes": ["Through its 6 N, Ca shares edges with 4 Ca, 4 Ta and 2 V, and corners with 6 Ta. Through its 6 N, Ta shares edges with 4 Ca, 4 Ta and 2 V, and corners with 6 Ca. Through its 6 N, V shares edges with 6 Ca and 6 Ta.", "The magnetic order is undecided, since the lowest states are too close to rank with confidence.", "A distortion to a lower symmetry shifts atoms by up to 0.02 Å, which is averaged out in the structure that is given. Before that averaging, V has 6 N (4 at 2.08 and 2 at 2.12 Å).", "Without a U, r²SCAN may turn an insulating nitride with moments into a metal: in our tests HSE06 opened a gap of over 0.3 eV in 12 of 40 such metals."]}, "run_times": {"relaxation_and_ground_state": ["The learned potential PET-OMat, first guess at the structure, which DFT may not use (15 atoms): 10 s on 4 vCPUs (AMD EPYC).", "r²SCAN single point, 6 runs (15 atoms): from 9 s (6×6×6 k-mesh, light settings) to 18 s (4×4×4 k-mesh, spin-polarised, light settings) on 4 vCPUs (AMD EPYC), summing to 82 s.", "r²SCAN single point, 14 runs (spin-polarised): from 12 s (15 atoms, 180 k-points, light settings) to 64 s (30 atoms, 240 k-points) on 16 vCPUs (AMD EPYC), summing to 6.3 min.", "r²SCAN relaxation, 5 runs (spin-polarised): from 16 s (15 atoms, 6×6×6 k-mesh, 6 steps) to 71 s (30 atoms, 96 k-points, 6 steps) on 16 vCPUs (AMD EPYC), summing to 4.0 min.", "r²SCAN single point with band energies (15 atoms, 8×8×8 k-mesh, bands at 340 k-points, spin-polarised): 1.8 min on 16 vCPUs (AMD EPYC).", "r²SCAN single point with density of states (15 atoms, 5×5×5 k-mesh, 10×10×10 k-mesh for the density of states, spin-polarised): 20 s on 16 vCPUs (AMD EPYC).", "r²SCAN+SOC single point with density of states (15 atoms, 5×5×5 k-mesh, 10×10×10 k-mesh for the density of states): 1.8 min on 16 vCPUs (AMD EPYC).", "Together these used 3.9 vCPU-hours."]}}